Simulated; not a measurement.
{"material": "NiAs₂ on AlGaN₂(0001)", "family": "contacts to nitride semiconductors", "design": {"semiconductor": "AlGaN2", "face": "(0001)", "contact": "NiAs2"}, "name": "NiAs₂ on AlGaN₂(0001)", "semiconductor": "AlGaN2", "semiconductor_face": "(0001)", "contact": "NiAs2", "contact_structure": "relaxed from COD 9012572", "contact_space_group": "Pnnm", "spin": "none, so any magnetic order is left out", "terminating_element": null, "segregated_element": null, "method": "Periodic cells of alternating semiconductor and contact, each with two interfaces and its own orientation of the contact, which takes the strain. The learned potential PET-MAD chose each cell's endings and arrangement. Our DFT code then relaxed all but the semiconductor's middle in r²SCAN (PAW, 480 eV). A barrier joins r²SCAN's Fermi level to the bulk's HSE06 band edges through the electrostatic potential in that middle, with spin–orbit coupling in the valence edge. It is the named face's, and the interface energy is the mean of that face's and the opposite one's. The interface energy is against the bulk semiconductor and the strained contact, whose strain energy is the learned potential's, at the chemical potentials given, which are in the middle of any range that is left free, and against the pure element for any added atoms. That with no reservoir has each cell at the potentials that favour it least, of those that the two crystals allow with the difference between the two mixed elements held as given. A relaxation has settled once its forces are under 0.12 eV/Å and the next step promises under 0.03 eV, or once they are under 0.35 eV/Å and two steps have gained under 0.03 eV.", "check_against_measurements": {"summary": "This method failed its comparison with measurements on such contacts. Against published electron barriers of 13 contacts on GaN and AlN, it was 1.16 eV off (root mean square), though studies of n-type and p-type layers differ by more than that among themselves. Within one study, the difference between two contacts was 1.00 eV off, which is worse than the 0.42 eV of predicting none. AlGaN₂, BN, most compounds and interface energies are unchecked. That comparison came before the search was made to favour stoichiometric faces, and a rerun of most of its cases was still worse than predicting none. The calculated gaps of GaN and AlN are 3.15 and 5.61 eV, against a measured 3.43 (Liu et al., MRS Proceedings) and 6.02 (Physical Review B 82, 075208, 2010). So these values are this method's, and aren't known to be a real contact's.", "properties": {}}, "notes": ["across this face the ordered alloy is a stack of pure planes, and each face is tried with only three of its four endings, so which parent compound's layer the contact meets, and a surplus of up to a plane, needn't be a preference", "on this polar face the barrier is rough, as the potential's slope in the semiconductor's middle is followed in a straight line to the face", "arsenic's chemical potential is against its layers as r²SCAN relaxed them, which lie much further apart than in grey arsenic", "every interface is clean and at 0 K; the search lets the outer 3 to 4 Å of each crystal mix, which for a reactive metal can take up most or all of the contact, as that may be only 11 Å thick", "the search is short and can miss the lowest arrangement, and the barriers have no image lowering or band bending", "the k-mesh is shifted to leave out the zone's centre, so states at a band's very edge aren't sampled; a negative barrier means that the Fermi level lies in the band, and its size is rough", "VASP supplied the band edges' small steps from the k-mesh to the true extrema, and the spin–orbit shift", "the two mixed elements' chemical potentials differ as the energies of formation of AlN and GaN do, or as nearly as the contact allows", "in choosing the cells, any more or less N than a stoichiometric face has was priced at whichever end of the semiconductor's range of chemical potentials favours it least", "AlGaN₂ is an ordered crystal, which stands for the alloy with equal parts", "the search could add or remove outer atoms, so the element that meets the contact needn't be the one that usually ends this face"], "electron_barrier_eV": 1.73, "hole_barrier_eV": 2.45, "hse06_band_gap_eV": 4.18, "interface_energy_J_per_m2": 1.56, "interface_energy_with_no_reservoir_J_per_m2": 1.59, "values_are": "means over the cells", "cells_without_a_result": 0, "barrier_standard_error_eV": 0.16, "barrier_standard_error_is": "from the 0.27 eV by which such a contact's cells usually scatter", "chemical_potentials_against_the_elements_eV": {"Al": -2.6, "Ga": -0.65, "N": -0.65, "Ni": -0.42, "As": -0.21}, "cells": [{"contact_face": "(010)", "contact_strains_percent": [6.3, -4.6], "area_angstrom2": 68.5, "formula": "Al32As47Ga40N72Ni24", "electron_barrier_eV": 1.79, "hole_barrier_eV": 2.4, "interface_energy_J_per_m2": 1.56, "rough_electron_barrier_at_the_opposite_face_eV": 1.64, "k_mesh": [4, 4, 1], "largest_force_eV_per_angstrom": 0.024, "relaxation_settled": true, "thickest_mixed_layer_angstrom": 0.0, "contact_atoms": 71, "contact_atoms_over_3.6_angstrom_from_the_semiconductors": 52, "structure_from_the_learned_potential": {"lattice_angstrom": [[-6.291, 0.0, 0.0], [3.145, -10.896, 0.0], [-2.228, 1.609, 40.519]], "species": ["As", "As", "As", "As", "As", "As", "As", "Ni", "Ni", "Ni", "Ni", "As", "As", "As", "As", "N", "N", "N", "N", "N", "N", "N", "N", "Ga", "Ga", "Ga", "Ga", "Ga", "Ga", "Ga", "Ga", "N", "N", "N", "N", "N", "N", "N", "N", "Al", "Al", "Al", "Al", "Al", "Al", "Al", "Al", "N", "N", "N", "N", "N", "N", "N", "N", "Ga", "Ga", "Ga", "Ga", "Ga", "Ga", "Ga", "Ga", "N", "N", "N", "N", "N", "N", "N", "N", "Al", "Al", "Al", "Al", "Al", "Al", "Al", "Al", "N", "N", "N", "N", "N", "N", "N", "N", "Ga", "Ga", "Ga", "Ga", "Ga", "Ga", "Ga", "Ga", "N", "N", "N", "N", "N", "N", "N", "N", "Al", "Al", "Al", "Al", "Al", "Al", "Al", "Al", "N", "N", "N", "N", "N", "N", "N", "N", "Ga", "Ga", "Ga", "Ga", "Ga", "Ga", "Ga", "Ga", "N", "N", "N", "N", "N", "N", "N", "N", "Al", "Al", "Al", "Al", "Al", "Al", "Al", "Al", "N", "N", "N", "N", "N", "N", "N", "Ga", "N", "Ga", "Ga", "Ga", "Ga", "Ga", "Ga", "Ga", "As", "As", "As", "As", "Ni", "Ni", "Ni", "Ni", "As", "As", "As", "As", "As", "As", "As", "As", "Ni", "Ni", "Ni", "Ni", "As", "As", "As", "As", "As", "As", "As", "As", "Ni", "Ni", "Ni", "Ni", "As", "As", "As", "As", "As", "As", "As", "As", "Ni", "Ni", "Ni", "Ni", "As", "As", "As", "As", "As", "As", "As", "As", "Ni", "Ni", "Ni", "Ni"], "cartesian_positions_angstrom": [[-3.656, -7.32, -14.89], [-1.52, -10.109, -14.831], [-2.293, -1.98, -14.815], [0.36, -4.641, -14.805], [-0.257, -7.224, -13.473], [1.651, -9.935, -13.433], [-0.015, -1.81, -13.292], [-2.434, -10.589, -12.656], [1.928, -7.74, -12.63], [0.514, -5.25, -12.542], [-2.212, -2.4, -12.511], [-3.329, -5.558, -12.362], [-4.523, -3.164, -12.292], [-3.274, -0.292, -12.285], [-2.036, -8.322, -12.247], [-1.644, -2.719, -10.6], [-3.078, -10.874, -10.603], [0.033, -5.443, -10.593], [1.59, -8.144, -10.593], [-3.153, -5.455, -10.461], [-4.729, -2.767, -10.449], [-3.121, -0.007, -10.438], [-1.616, -8.17, -10.432], [-0.086, -3.657, -9.914], [-1.48, -0.932, -9.908], [0.047, -9.038, -9.896], [-1.514, -6.314, -9.877], [1.533, -6.377, -9.836], [-4.754, -0.903, -9.82], [-3.226, -9.12, -9.809], [-3.108, -3.622, -9.782], [0.004, -9.076, -7.931], [-0.018, -3.628, -7.928], [-1.553, -0.907, -7.928], [-1.567, -6.351, -7.918], [-4.714, -0.918, -7.89], [1.57, -6.356, -7.884], [-3.156, -9.085, -7.876], [-3.146, -3.638, -7.864], [-3.13, -0.001, -7.338], [-1.571, -8.171, -7.33], [-0.002, -5.438, -7.316], [-1.568, -2.715, -7.309], [-4.734, -2.735, -7.312], [-3.144, -5.46, -7.304], [1.565, -8.169, -7.3], [0.001, -0.005, -7.299], [-1.572, -8.171, -5.442], [-3.145, -5.452, -5.424], [-4.724, -2.727, -5.43], [1.568, -8.172, -5.422], [-0.003, -5.444, -5.431], [-1.574, -2.719, -5.427], [-3.142, 0.001, -5.446], [0.001, -0.001, -5.421], [-3.144, -9.077, -4.756], [1.569, -6.354, -4.753], [-0.004, -3.63, -4.751], [-0.004, -9.082, -4.756], [-1.571, -6.358, -4.754], [-3.147, -3.632, -4.757], [-4.714, -0.909, -4.758], [-1.574, -0.905, -4.752], [-3.145, -9.08, -2.798], [1.573, -6.356, -2.798], [0.0, -3.632, -2.798], [0.0, -9.08, -2.798], [-1.573, -6.356, -2.798], [-3.145, -3.632, -2.798], [-4.718, -0.908, -2.798], [-1.573, -0.908, -2.798], [-1.573, -8.172, -2.226], [-3.145, -5.448, -2.226], [-4.718, -2.724, -2.226], [1.573, -8.172, -2.226], [0.0, -5.448, -2.226], [-1.573, -2.724, -2.226], [-3.145, 0.0, -2.226], [0.0, 0.0, -2.226], [-1.573, -8.172, -0.334], [-3.145, -5.448, -0.334], [-4.718, -2.724, -0.334], [1.573, -8.172, -0.334], [0.0, -5.448, -0.334], [-1.573, -2.724, -0.334], [-3.145, 0.0, -0.334], [0.0, 0.0, -0.334], [-3.145, -9.08, 0.334], [1.573, -6.356, 0.334], [0.0, -3.632, 0.334], [0.0, -9.08, 0.334], [-1.573, -6.356, 0.334], [-3.145, -3.632, 0.334], [-4.718, -0.908, 0.334], [-1.573, -0.908, 0.334], [-3.145, -9.08, 2.3], [1.573, -6.356, 2.3], [0.0, -3.632, 2.3], [0.0, -9.08, 2.3], [-1.573, -6.356, 2.3], [-3.145, -3.632, 2.3], [-4.718, -0.908, 2.3], [-1.573, -0.908, 2.3], [-1.573, -8.172, 2.872], [-3.145, -5.448, 2.872], [-4.718, -2.724, 2.872], [1.573, -8.172, 2.872], [0.0, -5.448, 2.872], [-1.573, -2.724, 2.872], [-3.145, 0.0, 2.872], [0.0, 0.0, 2.872], [-1.569, -8.169, 4.782], [-3.138, -5.446, 4.776], [-4.722, -2.729, 4.778], [1.574, -8.167, 4.773], [0.003, -5.443, 4.764], [-1.574, -2.728, 4.768], [-3.152, -0.004, 4.769], [-0.011, 0.001, 4.777], [-3.147, -9.076, 5.412], [1.573, -6.343, 5.416], [-0.008, -3.634, 5.435], [0.008, -9.087, 5.412], [-1.559, -6.344, 5.427], [-3.142, -3.628, 5.435], [-4.726, -0.912, 5.416], [-1.585, -0.92, 5.42], [0.022, -9.096, 7.396], [-1.534, -6.346, 7.41], [-0.014, -3.637, 7.409], [-1.6, -0.927, 7.393], [-4.745, -0.907, 7.39], [-3.139, -3.627, 7.416], [1.581, -6.337, 7.38], [-3.146, -9.07, 7.414], [1.568, -8.13, 7.926], [-1.54, -8.167, 7.891], [-3.132, -5.454, 7.944], [-0.042, -0.018, 7.912], [0.042, -5.429, 8.015], [-4.736, -2.732, 7.942], [-3.166, -0.026, 7.953], [-1.566, -2.726, 8.008], [1.584, -8.106, 9.855], [-3.106, -5.479, 9.824], [-0.119, 0.004, 9.822], [-1.524, -8.193, 9.808], [-4.766, -2.74, 9.82], [-3.224, -0.044, 9.871], [0.097, -5.441, 9.959], [-3.136, -9.07, 10.181], [-1.562, -2.718, 9.948], [1.684, -6.335, 10.76], [-4.837, -0.938, 10.457], [-3.172, -3.644, 10.426], [0.04, -9.105, 10.441], [-1.512, -6.348, 10.441], [-1.668, -0.908, 10.683], [0.015, -3.626, 10.718], [0.281, -1.372, 12.64], [0.685, -9.568, 12.757], [-3.803, -4.058, 12.721], [-1.668, -6.844, 12.793], [0.268, -3.546, 13.352], [-2.002, -0.842, 13.342], [-1.459, -9.024, 13.553], [-3.892, -6.26, 13.355], [-3.771, -8.486, 14.014], [0.147, -5.761, 14.023], [-1.998, -3.054, 14.053], [-4.32, -0.351, 14.107], [-5.208, -3.057, 15.54], [-1.237, -0.329, 15.547], [-0.543, -8.498, 15.624], [-2.954, -5.778, 15.523], [-5.236, -0.844, 16.299], [1.753, -9.002, 16.288], [-2.894, -3.555, 16.256], [-0.621, -6.266, 16.269], [-2.941, -1.339, 17.023], [-2.246, -9.523, 17.057], [-0.613, -4.057, 17.013], [1.687, -6.78, 17.024], [0.17, -1.333, 18.432], [0.925, -9.505, 18.442], [-3.752, -4.06, 18.404], [-1.426, -6.782, 18.423], [-2.138, -0.826, 19.181], [-1.381, -8.999, 19.194], [0.232, -3.553, 19.153], [-3.721, -6.274, 19.17], [-2.072, -3.046, 19.906], [-4.446, -0.322, 19.934], [0.28, -5.771, 19.909], [-3.677, -8.488, 19.934], [-1.318, -0.319, 21.331], [-0.526, -8.498, 21.329], [-5.21, -3.032, 21.287], [-2.848, -5.766, 21.316], [-5.319, -0.822, 22.081], [1.774, -8.992, 22.085], [-2.919, -3.55, 22.058], [-0.535, -6.282, 22.054], [-3.024, -1.338, 22.81], [-2.22, -9.505, 22.829], [-0.633, -4.053, 22.719], [1.798, -6.764, 22.84], [0.043, -1.347, 24.253], [0.878, -9.51, 24.201], [-3.724, -3.999, 24.288], [-1.333, -6.794, 24.205], [-2.246, -0.813, 24.958], [-1.405, -8.996, 24.986], [0.237, -3.563, 24.796], [-3.581, -6.245, 24.993]]}, "structure_relaxed_in_r2scan": {"lattice_angstrom": [[-6.291, 0.0, 0.0], [3.145, -10.896, 0.0], [-2.292, 1.633, 40.539]], "species": ["As", "As", "As", "As", "As", "As", "As", "Ni", "Ni", "Ni", "Ni", "As", "As", "As", "As", "N", "N", "N", "N", "N", "N", "N", "N", "Ga", "Ga", "Ga", "Ga", "Ga", "Ga", "Ga", "Ga", "N", "N", "N", "N", "N", "N", "N", "N", "Al", "Al", "Al", "Al", "Al", "Al", "Al", "Al", "N", "N", "N", "N", "N", "N", "N", "N", "Ga", "Ga", "Ga", "Ga", "Ga", "Ga", "Ga", "Ga", "N", "N", "N", "N", "N", "N", "N", "N", "Al", "Al", "Al", "Al", "Al", "Al", "Al", "Al", "N", "N", "N", "N", "N", "N", "N", "N", "Ga", "Ga", "Ga", "Ga", "Ga", "Ga", "Ga", "Ga", "N", "N", "N", "N", "N", "N", "N", "N", "Al", "Al", "Al", "Al", "Al", "Al", "Al", "Al", "N", "N", "N", "N", "N", "N", "N", "N", "Ga", "Ga", "Ga", "Ga", "Ga", "Ga", "Ga", "Ga", "N", "N", "N", "N", "N", "N", "N", "N", "Al", "Al", "Al", "Al", "Al", "Al", "Al", "Al", "N", "N", "N", "N", "N", "N", "N", "Ga", "N", "Ga", "Ga", "Ga", "Ga", "Ga", "Ga", "Ga", "As", "As", "As", "As", "Ni", "Ni", "Ni", "Ni", "As", "As", "As", "As", "As", "As", "As", "As", "Ni", "Ni", "Ni", "Ni", "As", "As", "As", "As", "As", "As", "As", "As", "Ni", "Ni", "Ni", "Ni", "As", "As", "As", "As", "As", "As", "As", "As", "Ni", "Ni", "Ni", "Ni", "As", "As", "As", "As", "As", "As", "As", "As", "Ni", "Ni", "Ni", "Ni"], "cartesian_positions_angstrom": [[-3.641, -7.305, -14.85], [-1.535, -10.121, -14.816], [-2.311, -2.045, -14.841], [0.36, -4.637, -14.793], [-0.295, -7.181, -13.45], [1.608, -9.95, -13.404], [-0.036, -1.844, -13.287], [-2.466, -10.599, -12.621], [1.928, -7.74, -12.611], [0.542, -5.243, -12.535], [-2.198, -2.458, -12.522], [-3.315, -5.476, -12.375], [-4.525, -3.168, -12.301], [-3.27, -0.324, -12.294], [-2.023, -8.325, -12.266], [-1.645, -2.711, -10.565], [-3.071, -10.871, -10.579], [0.021, -5.442, -10.551], [1.596, -8.141, -10.568], [-3.153, -5.445, -10.446], [-4.729, -2.769, -10.445], [-3.121, -0.006, -10.428], [-1.617, -8.173, -10.432], [-0.09, -3.656, -9.916], [-1.477, -0.924, -9.915], [0.048, -9.037, -9.907], [-1.526, -6.315, -9.878], [1.536, -6.368, -9.845], [-4.742, -0.904, -9.826], [-3.216, -9.114, -9.811], [-3.114, -3.62, -9.775], [0.003, -9.076, -7.925], [-0.017, -3.626, -7.912], [-1.552, -0.905, -7.917], [-1.571, -6.353, -7.904], [-4.714, -0.919, -7.881], [1.569, -6.356, -7.872], [-3.156, -9.086, -7.863], [-3.148, -3.635, -7.847], [-3.129, 0.001, -7.341], [-1.571, -8.171, -7.332], [-0.004, -5.438, -7.322], [-1.568, -2.713, -7.312], [-4.735, -2.734, -7.31], [-3.146, -5.46, -7.306], [1.564, -8.168, -7.307], [0.003, -0.005, -7.303], [-1.57, -8.171, -5.433], [-3.144, -5.452, -5.416], [-4.723, -2.726, -5.419], [1.569, -8.172, -5.417], [-0.003, -5.443, -5.425], [-1.574, -2.718, -5.419], [-3.141, 0.002, -5.439], [0.003, -0.0, -5.415], [-3.144, -9.077, -4.762], [1.569, -6.354, -4.759], [-0.004, -3.63, -4.756], [-0.002, -9.082, -4.76], [-1.57, -6.357, -4.759], [-3.146, -3.632, -4.761], [-4.712, -0.908, -4.762], [-1.573, -0.904, -4.758], [-3.145, -9.08, -2.798], [1.573, -6.356, -2.798], [0.0, -3.632, -2.798], [0.0, -9.08, -2.798], [-1.573, -6.356, -2.798], [-3.145, -3.632, -2.798], [-4.718, -0.908, -2.798], [-1.573, -0.908, -2.798], [-1.573, -8.172, -2.226], [-3.145, -5.448, -2.226], [-4.718, -2.724, -2.226], [1.573, -8.172, -2.226], [0.0, -5.448, -2.226], [-1.573, -2.724, -2.226], [-3.145, 0.0, -2.226], [0.0, 0.0, -2.226], [-1.573, -8.172, -0.334], [-3.145, -5.448, -0.334], [-4.718, -2.724, -0.334], [1.573, -8.172, -0.334], [0.0, -5.448, -0.334], [-1.573, -2.724, -0.334], [-3.145, 0.0, -0.334], [0.0, 0.0, -0.334], [-3.145, -9.08, 0.334], [1.573, -6.356, 0.334], [0.0, -3.632, 0.334], [0.0, -9.08, 0.334], [-1.573, -6.356, 0.334], [-3.145, -3.632, 0.334], [-4.718, -0.908, 0.334], [-1.573, -0.908, 0.334], [-3.145, -9.08, 2.3], [1.573, -6.356, 2.3], [0.0, -3.632, 2.3], [0.0, -9.08, 2.3], [-1.573, -6.356, 2.3], [-3.145, -3.632, 2.3], [-4.718, -0.908, 2.3], [-1.573, -0.908, 2.3], [-1.573, -8.172, 2.872], [-3.145, -5.448, 2.872], [-4.718, -2.724, 2.872], [1.573, -8.172, 2.872], [0.0, -5.448, 2.872], [-1.573, -2.724, 2.872], [-3.145, 0.0, 2.872], [0.0, 0.0, 2.872], [-1.558, -8.173, 4.77], [-3.132, -5.448, 4.768], [-4.716, -2.729, 4.77], [1.581, -8.17, 4.762], [0.01, -5.446, 4.758], [-1.568, -2.728, 4.761], [-3.144, -0.004, 4.765], [-0.004, -0.002, 4.765], [-3.138, -9.079, 5.418], [1.58, -6.35, 5.423], [-0.002, -3.637, 5.437], [0.018, -9.088, 5.427], [-1.552, -6.351, 5.432], [-3.136, -3.63, 5.437], [-4.721, -0.91, 5.425], [-1.576, -0.92, 5.431], [0.042, -9.098, 7.396], [-1.526, -6.356, 7.397], [-0.004, -3.645, 7.395], [-1.584, -0.929, 7.392], [-4.736, -0.91, 7.384], [-3.131, -3.632, 7.4], [1.594, -6.35, 7.376], [-3.127, -9.076, 7.38], [1.606, -8.146, 7.959], [-1.535, -8.181, 7.918], [-3.12, -5.46, 7.951], [-0.028, -0.003, 7.943], [0.051, -5.441, 8.019], [-4.728, -2.736, 7.951], [-3.155, -0.031, 7.969], [-1.556, -2.732, 8.017], [1.64, -8.128, 9.869], [-3.088, -5.478, 9.817], [-0.099, 0.014, 9.834], [-1.5, -8.203, 9.809], [-4.751, -2.748, 9.814], [-3.213, -0.055, 9.872], [0.104, -5.45, 9.942], [-3.084, -9.081, 10.402], [-1.552, -2.73, 9.94], [1.694, -6.343, 10.739], [-4.83, -0.951, 10.484], [-3.164, -3.65, 10.451], [0.074, -9.107, 10.442], [-1.502, -6.359, 10.453], [-1.65, -0.916, 10.681], [0.027, -3.64, 10.725], [0.285, -1.348, 12.666], [0.619, -9.567, 12.763], [-3.832, -4.062, 12.736], [-1.742, -6.851, 12.783], [0.252, -3.558, 13.367], [-1.978, -0.847, 13.373], [-1.54, -9.042, 13.544], [-3.956, -6.284, 13.37], [-3.823, -8.547, 14.022], [0.074, -5.816, 14.035], [-2.028, -3.096, 14.061], [-4.298, -0.375, 14.105], [-5.212, -3.073, 15.561], [-1.213, -0.332, 15.576], [-0.586, -8.514, 15.633], [-3.014, -5.807, 15.556], [-5.234, -0.837, 16.335], [1.692, -8.999, 16.34], [-2.915, -3.554, 16.289], [-0.693, -6.257, 16.305], [-2.938, -1.305, 17.024], [-2.298, -9.491, 17.075], [-0.63, -4.021, 17.021], [1.612, -6.757, 17.051], [0.136, -1.297, 18.467], [0.857, -9.472, 18.497], [-3.786, -4.014, 18.451], [-1.48, -6.746, 18.478], [-2.177, -0.797, 19.202], [-1.444, -8.968, 19.23], [0.192, -3.524, 19.175], [-3.784, -6.241, 19.204], [-2.113, -3.02, 19.92], [-4.497, -0.296, 19.946], [0.212, -5.743, 19.937], [-3.754, -8.462, 19.954], [-1.4, -0.282, 21.364], [-0.627, -8.474, 21.378], [-5.274, -3.016, 21.33], [-2.896, -5.741, 21.356], [-5.401, -0.792, 22.093], [1.689, -8.954, 22.119], [-2.963, -3.522, 22.07], [-0.581, -6.257, 22.092], [-3.106, -1.314, 22.804], [-2.304, -9.472, 22.858], [-0.692, -4.024, 22.764], [1.75, -6.725, 22.875], [-0.058, -1.332, 24.252], [0.791, -9.482, 24.24], [-3.77, -3.964, 24.316], [-1.353, -6.759, 24.277], [-2.344, -0.8, 24.957], [-1.489, -8.988, 25.023], [0.179, -3.534, 24.835], [-3.639, -6.226, 25.033]]}}, {"contact_face": "(101)", "contact_strains_percent": [6.0, -5.6], "area_angstrom2": 34.3, "formula": "Al16As19Ga20N36Ni10", "electron_barrier_eV": 1.77, "hole_barrier_eV": 2.41, "interface_energy_J_per_m2": 1.43, "rough_electron_barrier_at_the_opposite_face_eV": 1.6, "k_mesh": [6, 4, 1], "largest_force_eV_per_angstrom": 0.084, "relaxation_settled": true, "thickest_mixed_layer_angstrom": 0.0, "contact_atoms": 29, "contact_atoms_over_3.6_angstrom_from_the_semiconductors": 19, "structure_from_the_learned_potential": {"lattice_angstrom": [[0.0, 5.448, 0.0], [-6.291, 0.0, 0.0], [-1.355, -0.802, 37.245]], "species": ["As", "As", "As", "Ni", "Ni", "As", "As", "N", "N", "N", "N", "Ga", "Ga", "Ga", "Ga", "N", "N", "N", "N", "Al", "Al", "Al", "Al", "N", "N", "N", "N", "Ga", "Ga", "Ga", "Ga", "N", "N", "N", "N", "Al", "Al", "Al", "Al", "N", "N", "N", "N", "Ga", "Ga", "Ga", "Ga", "N", "N", "N", "N", "Al", "Al", "Al", "Al", "N", "N", "N", "N", "Ga", "Ga", "Ga", "Ga", "N", "N", "N", "N", "Al", "Al", "Al", "Al", "N", "N", "N", "N", "Ga", "Ga", "Ga", "Ga", "As", "As", "Ni", "Ni", "As", "As", "As", "As", "Ni", "Ni", "As", "As", "As", "As", "Ni", "Ni", "As", "As", "As", "As", "Ni", "Ni"], "cartesian_positions_angstrom": [[-2.386, 3.233, -14.812], [-5.51, 4.605, -14.81], [-0.301, 1.721, -13.24], [-5.7, 5.136, -12.534], [-2.172, 2.933, -12.504], [-3.211, 5.261, -12.362], [-4.604, 3.011, -12.286], [-6.235, 5.421, -10.607], [-1.634, 2.733, -10.596], [-3.139, 5.441, -10.463], [-4.729, 2.745, -10.423], [-0.072, 1.782, -9.946], [-1.504, 4.516, -9.908], [-3.122, 1.833, -9.823], [-4.747, 4.582, -9.76], [-0.011, 1.813, -7.948], [-1.562, 4.542, -7.928], [-3.149, 1.81, -7.888], [-4.714, 4.543, -7.85], [-1.567, 2.729, -7.327], [-4.734, 2.71, -7.316], [-0.01, 0.012, -7.311], [-3.128, 5.443, -7.303], [-3.14, 5.447, -5.424], [-4.724, 2.719, -5.431], [-0.004, 0.005, -5.428], [-1.573, 2.727, -5.438], [-4.72, 4.54, -4.76], [-6.295, 1.818, -4.752], [-1.571, 4.539, -4.752], [-3.146, 1.818, -4.758], [-4.718, 4.54, -2.798], [-6.291, 1.816, -2.798], [-1.573, 4.54, -2.798], [-3.145, 1.816, -2.798], [-3.145, 5.448, -2.226], [-4.718, 2.724, -2.226], [0.0, 0.0, -2.226], [-1.573, 2.724, -2.226], [-3.145, 5.448, -0.334], [-4.718, 2.724, -0.334], [0.0, 0.0, -0.334], [-1.573, 2.724, -0.334], [-4.718, 4.54, 0.334], [-6.291, 1.816, 0.334], [-1.573, 4.54, 0.334], [-3.145, 1.816, 0.334], [-4.718, 4.54, 2.3], [-6.291, 1.816, 2.3], [-1.573, 4.54, 2.3], [-3.145, 1.816, 2.3], [-3.145, 5.448, 2.872], [-4.718, 2.724, 2.872], [0.0, 0.0, 2.872], [-1.573, 2.724, 2.872], [-3.145, 5.453, 4.777], [-4.719, 2.721, 4.774], [-0.005, 0.002, 4.772], [-1.573, 2.724, 4.778], [-4.722, 4.541, 5.408], [-6.29, 1.815, 5.425], [-1.574, 4.541, 5.423], [-3.145, 1.821, 5.426], [-4.726, 4.54, 7.371], [-1.576, 4.538, 7.406], [-6.284, 1.814, 7.412], [-3.143, 1.824, 7.426], [-3.165, 5.437, 7.929], [-1.556, 2.726, 7.95], [-4.724, 2.748, 7.95], [-6.284, 5.439, 7.957], [-3.196, 5.442, 9.828], [-6.284, 5.412, 9.851], [-4.713, 2.764, 9.875], [-1.54, 2.715, 9.908], [-3.148, 1.811, 10.333], [-1.591, 4.564, 10.484], [-6.247, 1.77, 10.523], [-4.723, 4.553, 10.696], [-5.352, 1.052, 12.768], [-2.105, 5.048, 12.799], [-4.422, 4.475, 13.199], [-1.254, 1.656, 13.367], [-3.518, 2.426, 13.649], [-0.352, 3.714, 13.841], [-4.272, 5.097, 15.534], [-1.136, 1.036, 15.613], [-3.388, 1.716, 16.075], [-0.246, 4.426, 16.124], [-5.653, 2.371, 16.702], [-2.533, 3.774, 16.677], [-3.302, 1.055, 18.38], [-0.172, 5.105, 18.392], [-5.575, 1.708, 18.985], [-2.447, 4.434, 18.964], [-1.564, 2.378, 19.547], [-4.711, 3.768, 19.485], [-5.498, 1.045, 21.318], [-2.384, 5.09, 21.278], [-1.5, 1.721, 21.811], [-4.651, 4.422, 21.714]]}, "structure_relaxed_in_r2scan": {"lattice_angstrom": [[0.0, 5.448, 0.0], [-6.291, 0.0, 0.0], [-1.391, -0.947, 37.399]], "species": ["As", "As", "As", "Ni", "Ni", "As", "As", "N", "N", "N", "N", "Ga", "Ga", "Ga", "Ga", "N", "N", "N", "N", "Al", "Al", "Al", "Al", "N", "N", "N", "N", "Ga", "Ga", "Ga", "Ga", "N", "N", "N", "N", "Al", "Al", "Al", "Al", "N", "N", "N", "N", "Ga", "Ga", "Ga", "Ga", "N", "N", "N", "N", "Al", "Al", "Al", "Al", "N", "N", "N", "N", "Ga", "Ga", "Ga", "Ga", "N", "N", "N", "N", "Al", "Al", "Al", "Al", "N", "N", "N", "N", "Ga", "Ga", "Ga", "Ga", "As", "As", "Ni", "Ni", "As", "As", "As", "As", "Ni", "Ni", "As", "As", "As", "As", "Ni", "Ni", "As", "As", "As", "As", "Ni", "Ni"], "cartesian_positions_angstrom": [[-2.312, 3.244, -14.82], [-5.431, 4.64, -14.841], [-0.238, 1.788, -13.256], [-5.65, 5.128, -12.538], [-2.182, 2.861, -12.516], [-3.229, 5.355, -12.368], [-4.571, 2.977, -12.281], [-6.235, 5.417, -10.588], [-1.649, 2.719, -10.568], [-3.142, 5.442, -10.453], [-4.74, 2.736, -10.412], [-0.084, 1.776, -9.949], [-1.509, 4.509, -9.924], [-3.136, 1.827, -9.808], [-4.747, 4.573, -9.763], [-0.017, 1.809, -7.938], [-1.566, 4.539, -7.921], [-3.155, 1.808, -7.867], [-4.717, 4.539, -7.841], [-1.572, 2.727, -7.328], [-4.739, 2.708, -7.313], [-0.013, 0.008, -7.315], [-3.13, 5.439, -7.302], [-3.142, 5.445, -5.415], [-4.727, 2.719, -5.423], [-0.005, 0.003, -5.424], [-1.574, 2.726, -5.431], [-4.721, 4.539, -4.762], [-6.298, 1.816, -4.754], [-1.571, 4.538, -4.754], [-3.147, 1.817, -4.76], [-4.718, 4.54, -2.798], [-6.291, 1.816, -2.798], [-1.573, 4.54, -2.798], [-3.145, 1.816, -2.798], [-3.145, 5.448, -2.226], [-4.718, 2.724, -2.226], [0.0, 0.0, -2.226], [-1.573, 2.724, -2.226], [-3.145, 5.448, -0.334], [-4.718, 2.724, -0.334], [0.0, 0.0, -0.334], [-1.573, 2.724, -0.334], [-4.718, 4.54, 0.334], [-6.291, 1.816, 0.334], [-1.573, 4.54, 0.334], [-3.145, 1.816, 0.334], [-4.718, 4.54, 2.3], [-6.291, 1.816, 2.3], [-1.573, 4.54, 2.3], [-3.145, 1.816, 2.3], [-3.145, 5.448, 2.872], [-4.718, 2.724, 2.872], [0.0, 0.0, 2.872], [-1.573, 2.724, 2.872], [-3.15, 5.467, 4.764], [-4.723, 2.738, 4.765], [-0.01, 0.016, 4.766], [-1.578, 2.74, 4.766], [-4.724, 4.559, 5.416], [-6.297, 1.834, 5.426], [-1.583, 4.556, 5.429], [-3.149, 1.835, 5.429], [-4.73, 4.577, 7.367], [-1.596, 4.569, 7.395], [-6.299, 1.847, 7.391], [-3.154, 1.855, 7.394], [-3.174, 5.489, 7.966], [-1.578, 2.756, 7.97], [-4.729, 2.775, 7.952], [-6.301, 5.471, 7.945], [-3.193, 5.52, 9.858], [-6.305, 5.462, 9.827], [-4.729, 2.807, 9.839], [-1.554, 2.764, 9.889], [-3.164, 1.898, 10.53], [-1.601, 4.608, 10.496], [-6.257, 1.826, 10.479], [-4.736, 4.595, 10.633], [-5.436, 1.004, 12.782], [-2.044, 4.969, 12.884], [-4.407, 4.465, 13.204], [-1.236, 1.594, 13.536], [-3.437, 2.386, 12.998], [-0.307, 3.66, 13.963], [-4.186, 4.974, 15.593], [-1.069, 0.915, 15.74], [-3.296, 1.546, 16.298], [-0.174, 4.308, 16.233], [-5.571, 2.238, 16.772], [-2.488, 3.649, 16.78], [-3.228, 0.934, 18.552], [-0.1, 4.98, 18.502], [-5.517, 1.594, 19.083], [-2.373, 4.314, 19.088], [-1.497, 2.262, 19.677], [-4.668, 3.66, 19.614], [-5.415, 0.931, 21.396], [-2.317, 4.982, 21.403], [-1.435, 1.616, 21.933], [-4.604, 4.299, 21.855]]}}, {"contact_face": "(001)", "contact_strains_percent": [-0.6, -5.6], "area_angstrom2": 51.4, "formula": "Al24As27Ga30N54Ni13", "electron_barrier_eV": 1.64, "hole_barrier_eV": 2.55, "interface_energy_J_per_m2": 1.67, "rough_electron_barrier_at_the_opposite_face_eV": 1.81, "k_mesh": [6, 4, 1], "largest_force_eV_per_angstrom": 0.114, "relaxation_settled": true, "thickest_mixed_layer_angstrom": 0.0, "contact_atoms": 40, "contact_atoms_over_3.6_angstrom_from_the_semiconductors": 26, "structure_from_the_learned_potential": {"lattice_angstrom": [[0.0, 5.448, 0.0], [-9.436, 0.0, 0.0], [4.299, -0.925, 36.046]], "species": ["As", "As", "As", "As", "Ni", "Ni", "As", "As", "As", "Ni", "Ni", "N", "N", "N", "N", "N", "N", "Ga", "Ga", "Ga", "Ga", "Ga", "Ga", "N", "N", "N", "N", "N", "N", "Al", "Al", "Al", "Al", "Al", "Al", "N", "N", "N", "N", "N", "N", "Ga", "Ga", "Ga", "Ga", "Ga", "Ga", "N", "N", "N", "N", "N", "N", "Al", "Al", "Al", "Al", "Al", "Al", "N", "N", "N", "N", "N", "N", "Ga", "Ga", "Ga", "Ga", "Ga", "Ga", "N", "N", "N", "N", "N", "N", "Al", "Al", "Al", "Al", "Al", "Al", "N", "N", "N", "N", "N", "N", "Ga", "Ga", "Ga", "Ga", "Ga", "Ga", "N", "N", "N", "N", "N", "N", "Al", "Al", "Al", "Al", "Al", "Al", "N", "N", "N", "N", "N", "N", "Ga", "Ga", "Ga", "Ga", "Ga", "Ga", "As", "As", "As", "Ni", "As", "Ni", "As", "Ni", "As", "As", "As", "Ni", "Ni", "As", "As", "As", "As", "As", "As", "As", "As", "Ni", "Ni", "Ni", "Ni", "As", "As", "As", "As"], "cartesian_positions_angstrom": [[-6.025, 3.451, -14.019], [-3.31, 2.011, -14.016], [-8.059, 2.165, -13.995], [-1.268, 3.308, -13.979], [-7.16, 0.033, -13.979], [-2.173, 5.43, -13.957], [-0.004, 0.126, -12.5], [-3.605, 4.791, -12.306], [-5.728, 0.607, -12.302], [-4.669, 2.708, -12.259], [-9.397, 2.69, -12.2], [-1.478, 2.698, -10.604], [-7.957, 2.712, -10.581], [-0.012, 0.007, -10.555], [-3.171, 5.367, -10.522], [-6.247, 0.062, -10.517], [-4.741, 2.738, -10.36], [-3.082, 1.828, -9.966], [-7.86, 4.503, -9.96], [-1.555, 4.456, -9.897], [-6.381, 1.892, -9.832], [-0.006, 1.811, -9.774], [-4.746, 4.536, -9.725], [-7.857, 4.548, -7.958], [-3.128, 1.804, -7.951], [-1.567, 4.535, -7.93], [-6.312, 1.824, -7.88], [0.001, 1.801, -7.851], [-4.724, 4.554, -7.827], [-4.708, 2.704, -7.33], [-1.581, 2.718, -7.322], [-9.43, 5.432, -7.319], [-7.868, 2.739, -7.308], [-3.126, 0.011, -7.315], [-6.313, 0.013, -7.299], [-6.3, 5.45, -5.42], [-7.866, 2.734, -5.424], [-3.139, 5.451, -5.43], [-4.714, 2.717, -5.437], [0.0, -0.007, -5.433], [-1.578, 2.726, -5.434], [-7.867, 4.542, -4.746], [-9.439, 1.815, -4.763], [-4.717, 4.538, -4.765], [-6.291, 1.821, -4.757], [-1.572, 4.538, -4.755], [-3.145, 1.816, -4.754], [-7.864, 4.54, -2.798], [-9.436, 1.816, -2.798], [-4.718, 4.54, -2.798], [-6.291, 1.816, -2.798], [-1.573, 4.54, -2.798], [-3.145, 1.816, -2.798], [-6.291, 5.448, -2.226], [-7.864, 2.724, -2.226], [-3.145, 5.448, -2.226], [-4.718, 2.724, -2.226], [0.0, 0.0, -2.226], [-1.573, 2.724, -2.226], [-6.291, 5.448, -0.334], [-7.864, 2.724, -0.334], [-3.145, 5.448, -0.334], [-4.718, 2.724, -0.334], [0.0, 0.0, -0.334], [-1.573, 2.724, -0.334], [-7.864, 4.54, 0.334], [-9.436, 1.816, 0.334], [-4.718, 4.54, 0.334], [-6.291, 1.816, 0.334], [-1.573, 4.54, 0.334], [-3.145, 1.816, 0.334], [-7.864, 4.54, 2.3], [-9.436, 1.816, 2.3], [-4.718, 4.54, 2.3], [-6.291, 1.816, 2.3], [-1.573, 4.54, 2.3], [-3.145, 1.816, 2.3], [-6.291, 5.448, 2.872], [-7.864, 2.724, 2.872], [-3.145, 5.448, 2.872], [-4.718, 2.724, 2.872], [0.0, 0.0, 2.872], [-1.573, 2.724, 2.872], [-6.296, 5.448, 4.771], [-7.861, 2.724, 4.774], [-3.148, 5.453, 4.781], [-4.72, 2.723, 4.784], [0.002, -0.001, 4.773], [-1.575, 2.724, 4.777], [-7.862, 4.538, 5.427], [-9.432, 1.817, 5.413], [-4.727, 4.546, 5.412], [-6.296, 1.81, 5.424], [-1.57, 4.543, 5.413], [-3.144, 1.821, 5.423], [-9.43, 1.82, 7.383], [-4.733, 4.547, 7.39], [-1.571, 4.548, 7.392], [-7.859, 4.532, 7.408], [-6.293, 1.8, 7.415], [-3.14, 1.824, 7.442], [-4.74, 2.743, 7.916], [-3.155, 5.426, 7.921], [-1.536, 2.742, 7.934], [-7.868, 2.715, 7.959], [-9.428, 0.012, 7.944], [-6.3, 5.435, 7.984], [-9.43, 0.016, 9.825], [-4.73, 2.761, 9.843], [-3.176, 5.441, 9.846], [-7.861, 2.694, 9.866], [-1.545, 2.754, 9.874], [-6.306, 5.421, 9.934], [-3.138, 1.833, 10.178], [-6.288, 1.807, 10.464], [-1.567, 4.581, 10.504], [-7.914, 4.507, 10.546], [-9.425, 1.792, 10.664], [-4.715, 4.553, 10.635], [-1.298, 5.248, 12.838], [-8.688, 3.874, 12.854], [-5.188, 1.959, 12.892], [-0.311, 1.851, 13.009], [-4.809, 4.346, 13.118], [-2.821, 4.58, 14.606], [-1.75, 2.582, 14.658], [-7.363, 4.493, 14.729], [-8.434, 1.025, 14.718], [-3.674, 1.187, 14.838], [-6.527, 2.42, 14.897], [-5.07, 1.802, 16.589], [-0.388, 1.81, 16.493], [-4.06, 3.865, 16.56], [-8.807, 3.86, 16.541], [-1.425, 5.214, 16.493], [-6.092, 5.194, 16.58], [-3.709, 1.138, 18.395], [-8.483, 1.129, 18.349], [-1.695, 2.491, 18.366], [-6.462, 2.481, 18.392], [-2.713, 4.534, 18.378], [-7.468, 4.532, 18.386], [-5.092, 1.809, 20.192], [-0.368, 1.807, 20.2], [-4.085, 3.862, 20.195], [-8.779, 3.855, 20.25], [-1.39, 5.205, 20.242], [-6.093, 5.204, 20.203]]}, "structure_relaxed_in_r2scan": {"lattice_angstrom": [[0.0, 5.448, 0.0], [-9.436, 0.0, 0.0], [4.408, -0.947, 36.0]], "species": ["As", "As", "As", "As", "Ni", "Ni", "As", "As", "As", "Ni", "Ni", "N", "N", "N", "N", "N", "N", "Ga", "Ga", "Ga", "Ga", "Ga", "Ga", "N", "N", "N", "N", "N", "N", "Al", "Al", "Al", "Al", "Al", "Al", "N", "N", "N", "N", "N", "N", "Ga", "Ga", "Ga", "Ga", "Ga", "Ga", "N", "N", "N", "N", "N", "N", "Al", "Al", "Al", "Al", "Al", "Al", "N", "N", "N", "N", "N", "N", "Ga", "Ga", "Ga", "Ga", "Ga", "Ga", "N", "N", "N", "N", "N", "N", "Al", "Al", "Al", "Al", "Al", "Al", "N", "N", "N", "N", "N", "N", "Ga", "Ga", "Ga", "Ga", "Ga", "Ga", "N", "N", "N", "N", "N", "N", "Al", "Al", "Al", "Al", "Al", "Al", "N", "N", "N", "N", "N", "N", "Ga", "Ga", "Ga", "Ga", "Ga", "Ga", "As", "As", "As", "Ni", "As", "Ni", "As", "Ni", "As", "As", "As", "Ni", "Ni", "As", "As", "As", "As", "As", "As", "As", "As", "Ni", "Ni", "Ni", "Ni", "As", "As", "As", "As"], "cartesian_positions_angstrom": [[-6.053, 3.442, -13.994], [-3.293, 2.03, -13.994], [-8.093, 2.154, -14.009], [-1.248, 3.332, -13.997], [-7.188, 0.026, -13.981], [-2.17, 5.445, -13.972], [-0.005, 0.12, -12.51], [-3.597, 4.801, -12.308], [-5.738, 0.601, -12.301], [-4.672, 2.715, -12.251], [-9.398, 2.702, -12.213], [-1.481, 2.7, -10.578], [-7.948, 2.714, -10.554], [-0.005, 0.007, -10.549], [-3.171, 5.367, -10.521], [-6.239, 0.067, -10.512], [-4.739, 2.742, -10.336], [-3.083, 1.83, -9.97], [-7.855, 4.506, -9.963], [-1.55, 4.46, -9.894], [-6.374, 1.894, -9.825], [-0.002, 1.809, -9.782], [-4.738, 4.538, -9.721], [-7.854, 4.549, -7.948], [-3.127, 1.802, -7.941], [-1.566, 4.536, -7.92], [-6.311, 1.822, -7.865], [0.003, 1.8, -7.844], [-4.722, 4.556, -7.817], [-4.707, 2.704, -7.331], [-1.579, 2.716, -7.325], [-9.428, 5.434, -7.319], [-7.867, 2.739, -7.31], [-3.124, 0.012, -7.312], [-6.311, 0.012, -7.295], [-6.298, 5.449, -5.41], [-7.866, 2.733, -5.419], [-3.137, 5.45, -5.422], [-4.712, 2.717, -5.431], [0.002, -0.008, -5.426], [-1.576, 2.725, -5.429], [-7.866, 4.541, -4.747], [-9.438, 1.814, -4.766], [-4.715, 4.537, -4.767], [-6.29, 1.821, -4.76], [-1.57, 4.537, -4.756], [-3.143, 1.816, -4.756], [-7.864, 4.54, -2.798], [-9.436, 1.816, -2.798], [-4.718, 4.54, -2.798], [-6.291, 1.816, -2.798], [-1.573, 4.54, -2.798], [-3.145, 1.816, -2.798], [-6.291, 5.448, -2.226], [-7.864, 2.724, -2.226], [-3.145, 5.448, -2.226], [-4.718, 2.724, -2.226], [0.0, 0.0, -2.226], [-1.573, 2.724, -2.226], [-6.291, 5.448, -0.334], [-7.864, 2.724, -0.334], [-3.145, 5.448, -0.334], [-4.718, 2.724, -0.334], [0.0, 0.0, -0.334], [-1.573, 2.724, -0.334], [-7.864, 4.54, 0.334], [-9.436, 1.816, 0.334], [-4.718, 4.54, 0.334], [-6.291, 1.816, 0.334], [-1.573, 4.54, 0.334], [-3.145, 1.816, 0.334], [-7.864, 4.54, 2.3], [-9.436, 1.816, 2.3], [-4.718, 4.54, 2.3], [-6.291, 1.816, 2.3], [-1.573, 4.54, 2.3], [-3.145, 1.816, 2.3], [-6.291, 5.448, 2.872], [-7.864, 2.724, 2.872], [-3.145, 5.448, 2.872], [-4.718, 2.724, 2.872], [0.0, 0.0, 2.872], [-1.573, 2.724, 2.872], [-6.306, 5.451, 4.763], [-7.875, 2.727, 4.769], [-3.155, 5.453, 4.768], [-4.73, 2.728, 4.772], [-0.012, 0.004, 4.773], [-1.583, 2.731, 4.765], [-7.875, 4.542, 5.43], [-9.452, 1.824, 5.43], [-4.733, 4.551, 5.42], [-6.306, 1.815, 5.427], [-1.586, 4.542, 5.434], [-3.152, 1.822, 5.425], [-9.468, 1.83, 7.394], [-4.748, 4.561, 7.382], [-1.604, 4.547, 7.403], [-7.885, 4.541, 7.397], [-6.315, 1.811, 7.397], [-3.164, 1.831, 7.39], [-4.742, 2.746, 7.924], [-3.179, 5.466, 7.96], [-1.599, 2.733, 7.993], [-7.892, 2.721, 7.964], [-9.46, 0.013, 7.956], [-6.321, 5.445, 7.982], [-9.464, 0.013, 9.826], [-4.754, 2.776, 9.797], [-3.204, 5.484, 9.861], [-7.887, 2.699, 9.86], [-1.623, 2.74, 9.918], [-6.339, 5.436, 9.919], [-3.221, 1.844, 10.534], [-6.295, 1.827, 10.461], [-1.616, 4.585, 10.511], [-7.94, 4.516, 10.541], [-9.467, 1.802, 10.638], [-4.74, 4.554, 10.58], [-1.268, 5.226, 12.85], [-8.613, 3.856, 12.861], [-4.817, 1.898, 12.685], [-0.242, 1.824, 13.026], [-4.75, 4.321, 13.114], [-2.744, 4.556, 14.624], [-1.664, 2.558, 14.659], [-7.226, 4.473, 14.688], [-8.305, 1.018, 14.669], [-3.609, 1.169, 14.807], [-6.386, 2.408, 14.85], [-4.987, 1.793, 16.568], [-0.286, 1.786, 16.463], [-3.966, 3.844, 16.553], [-8.674, 3.818, 16.483], [-1.306, 5.192, 16.451], [-5.998, 5.184, 16.558], [-3.604, 1.113, 18.34], [-8.4, 1.101, 18.325], [-1.584, 2.472, 18.342], [-6.374, 2.462, 18.344], [-2.595, 4.515, 18.338], [-7.378, 4.508, 18.343], [-4.99, 1.788, 20.125], [-0.267, 1.789, 20.184], [-3.979, 3.834, 20.137], [-8.682, 3.838, 20.203], [-1.291, 5.188, 20.198], [-5.997, 5.189, 20.138]]}}], "run_times": ["structure search with the learned potential PET-MAD, 3 runs (101 to 215 atoms): 418 to 997 s each on 16 vCPUs (AMD EPYC, Intel Xeon).", "r²SCAN relaxation in our DFT code, 3 runs (101 to 215 atoms): 182 to 682 s each on 16 vCPUs (AMD EPYC, Intel Xeon).", "r²SCAN single point in our DFT code (215 atoms): 1,103 s on 60 vCPUs (Intel Xeon).", "r²SCAN single point in our DFT code, 2 runs (101 to 148 atoms): 95 to 208 s each on 16 vCPUs (AMD EPYC)."]}